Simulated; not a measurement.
{"formula": "BaCaGeO4", "space_group": "P2_1/m", "property": "Seebeck coefficient against doping and temperature", "of": {"carriers": "holes"}, "method": {"name": "Boltzmann equation at a constant relaxation time, on HSE06's bands with spin–orbit coupling, as our own script fitted them to its levels and r²SCAN's", "program": "The DFT code and BoltzTraP2 26.3.1", "known_error": "In our only tests with gaps over 1 eV in r²SCAN, on three oxides and TiCoSb, whose gaps reach 2.2 eV, it fell short of all 14 measured coefficients, typically by a third."}, "notes": ["BoltzTraP2 interpolated the bands from 256 k-points that symmetry leaves distinct, and misses further points near the edges by about 1 meV.", "Each mass is that of one parabolic band with as many holes and the same conductivity or Seebeck coefficient.", "While one sign of carrier conducts, the coefficient depends on how the relaxation time changes with energy, and not on its length. The second set of values has scattering in proportion to the density of states, which in doped crystals missed measurements by more, nearly always falling short, and sometimes had the wrong sign.", "The highest power factor is sought among the dopings of 10¹⁷ to 10²¹ per cm³ that give the coefficient the carriers' own sign, and leave the Fermi level within 0.5 eV of the gap.", "Doping only moves the Fermi level in the static crystal's bands, which is crude at 10²¹ per cm³. Phonon drag and polarons are left out, and whether the crystal can be so doped or so heated isn't calculated.", "The remaining notes are on the crystal's structure and ground state.", "The gap in r²SCAN is typically 20 to 30% too narrow, by our tests."], "caution": "Some of these results are doubtful; see the notes after them.", "structure": {"cell": {"a": 5.714, "b": 5.837, "c": 7.109, "beta": 108.07}, "sites": [["Ba", "2e", 0.2133, 0.25, 0.4312], ["Ca", "2e", 0.3042, 0.25, 0.9625], ["Ge", "2e", 0.7536, 0.25, 0.8271], ["O", "2e", 0.9375, 0.25, 0.6685], ["O", "2e", 0.9496, 0.25, 0.0695], ["O", "4f", 0.456, 0.5179, 0.2171]], "relaxed_in": "r²SCAN", "starting_structure": "a calculated one from the Alexandria database"}, "values": {"net_doping_per_cm3": [1e+18, 1e+19, 1e+20, 1e+21], "seebeck_coefficient_microvolt_per_K": {"300 K": [710, 511, 313, 115], "600 K": [750, 552, 353, 148], "900 K": [769, 571, 372, 168]}, "seebeck_coefficient_with_scattering_by_density_of_states_microvolt_per_K": {"300 K": [699, 501, 308, 135], "600 K": [762, 564, 366, 164], "900 K": [777, 579, 380, 174]}, "seebeck_coefficient_by_axis_microvolt_per_K": {"best conducting": {"300 K": [713, 515, 317, 118], "600 K": [752, 554, 355, 150], "900 K": [769, 571, 372, 167]}, "second": {"300 K": [652, 453, 254, 41], "600 K": [693, 494, 295, 91], "900 K": [756, 558, 362, 184]}, "third": {"300 K": [656, 457, 258, 40], "600 K": [700, 502, 304, 107], "900 K": [807, 610, 415, 257]}}, "conductivity_over_relaxation_time_1e18_per_ohm_m_s": {"300 K": [0.0098, 0.098, 0.97, 8.9], "600 K": [0.0083, 0.083, 0.83, 7.7], "900 K": [0.0071, 0.071, 0.71, 6.5]}, "conductivity_over_relaxation_time_by_axis_1e18_per_ohm_m_s": {"best conducting": {"300 K": [0.028, 0.28, 2.8, 26], "600 K": [0.024, 0.24, 2.4, 22], "900 K": [0.021, 0.21, 2.1, 19]}, "second": {"300 K": [0.0014, 0.014, 0.13, 0.75], "600 K": [0.00071, 0.0071, 0.069, 0.47], "900 K": [0.0005, 0.005, 0.049, 0.39]}, "third": {"300 K": [0.00034, 0.0034, 0.033, 0.2], "600 K": [0.00018, 0.0018, 0.018, 0.12], "900 K": [0.00015, 0.0015, 0.014, 0.12]}}, "fermi_level_below_the_valence_band_top_eV": {"300 K": [-0.16, -0.1, -0.04, 0.05], "600 K": [-0.36, -0.24, -0.12, 0.02], "900 K": [-0.57, -0.39, -0.21, -0.01]}, "conductivity_mass_in_electron_masses": {"300 K": [2.9, 2.9, 2.9, 3.2], "600 K": [3.4, 3.4, 3.4, 3.7], "900 K": [4.0, 4.0, 4.0, 4.3]}, "seebeck_mass_in_electron_masses": {"300 K": [5.3, 5.3, 5.3, 4.3], "600 K": [3.6, 3.6, 3.6, 3.0], "900 K": [2.8, 2.8, 2.8, 2.4]}, "highest_power_factor_over_relaxation_time_1e10_W_per_m_K2_s": {"300 K": 14, "600 K": 18, "900 K": 19}, "doping_at_that_power_factor_per_cm3": {"300 K": 5e+20, "600 K": 6e+20, "900 K": 7e+20}, "seebeck_coefficient_at_that_power_factor_microvolt_per_K": {"300 K": 182, "600 K": 190, "900 K": 196}, "gap_of_these_bands_eV": 5.47}, "ground_state": {"method": "r²SCAN", "program": "dft", "energy_above_hull_meV_per_atom": 64, "magnetic_order": "none"}, "notes_on_the_results": {"notes": ["The bands are r²SCAN's, corrected by a fit to HSE06's own levels at 40 k-points. Near the edges the fit misses a point that is left out of it by about 2 meV, on average.", "The bands have a gap of 5.47 eV, against a gap of 4.48 eV in r²SCAN with spin–orbit coupling.", "Within 0.3 eV of their top, the valence bands have maxima at Γ (one valley).", "The values without an axis are for grains of all orientations side by side. In so low a symmetry the axes are the conductivity's principal ones, which are found anew at each doping and temperature. It can conduct under 5% as well along the second and along the third as it does at best, so the coefficient there is of little use."]}, "run_times": {"this_property": ["r²SCAN+SOC single point with band energies, 6 runs (14 atoms, 48 k-points): from 13 s (bands at 11 k-points) to 60 s (bands at 63 k-points) on 16 vCPUs, summing to 3.0 min.", "Gaussian-process model of a hybrid's correction to the bands, 3 runs: 2 s each on 4 vCPUs (Intel Xeon), summing to 6 s.", "HSE06+SOC single point with band energies, 2 runs (14 atoms, 3×3×3 k-mesh, light settings): 2.2 min (bands at 18 k-points) and 3.0 min (bands at 12 k-points) on 16 vCPUs (Intel Xeon).", "BoltzTraP2, band interpolation and Boltzmann transport (14 atoms, 12 bands, 256 irreducible k-points): 6 s on 4 vCPUs (Intel Xeon).", "BoltzTraP2, band interpolation and search for valleys (14 atoms, 12 bands, 256 irreducible k-points): 3 s on 4 vCPUs (Intel Xeon).", "Together these used 2.2 vCPU-hours."]}}